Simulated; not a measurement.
{"formula": "La6Ni2Ge", "space_group": "Immm", "property": "orbital make-up of the electronic states", "method": {"name": "r²SCAN, with Löwdin's projections of the states", "program": "our DFT code", "known_error": "In our tests on 61 crystals, our DFT code and VASP agreed within 0.05 eV on a centre and 1 point on a share nine times in ten, but another choice of orbitals often changes a share by 10 to 60% of itself, and typically moves a centre by 0.1 eV, or by 0.3 for an early metal's d and 0.7 for a metal's p."}, "notes": ["Our DFT code projects the states on free atoms' orbitals, made orthogonal by Löwdin's method, and our own script averages over energy, so counts and shares are approximate.", "A shell's centre is the mean energy of the middle 80% of its filled states, over all its element's atoms, and its marks are the means around their 10% and 90% points. Its count includes its share of the bonds, so a formally empty shell has one too.", "Energies are from the Fermi level, and states are counted down to −12 eV, or −17 for La 5d, Ge 4s and Ge 4p. A shell may have gaps between its marks, so its centre is a mean and needn't be a level. Weight in a distant band can pull a mark far out, and the centre too.", "Densities of states are of both spins, and are converged to about 5%, except beside narrow peaks and in dips. Those at the Fermi level are averaged over about 0.1 eV, so beside a steep edge they take in its tail.", "The rest of the states lies in shells that aren't named, such as most elements' outer s, or in no orbital, as between the atoms. Most metals' empty p shells aren't projected on, so their neighbours' counts and shares take in part of that weight.", "The d shell of La is wide enough to take in part of the neighbours' states, so its weight in the filled states and at the Fermi level can be too high.", "The f shell of La is empty in the free atom, so its count is mixed in from other states, and its weight in the filled states and at the Fermi level depends much on the projection."], "values": {"filled_shells": {"La 5d": {"electrons_per_atom": 2.3, "centre_eV": -1.51, "lower_mark_eV": -3.3, "upper_mark_eV": -0.2}, "La 4f": {"electrons_per_atom": 0.2, "centre_eV": -1.28, "lower_mark_eV": -2.6, "upper_mark_eV": -0.2}, "Ni 3d": {"electrons_per_atom": 8.8, "centre_eV": -2.07, "lower_mark_eV": -2.6, "upper_mark_eV": -1.3}, "Ge 4s": {"electrons_per_atom": 1.4, "centre_eV": -7.96, "lower_mark_eV": -8.1, "upper_mark_eV": -7.1}, "Ge 4p": {"electrons_per_atom": 2.9, "centre_eV": -1.86, "lower_mark_eV": -2.7, "upper_mark_eV": -0.8}}, "states_at_the_fermi_level_per_eV_per_atom": 0.89, "mean_states_per_eV_per_atom_in_ranges_from_the_fermi_level": {"−1.5 to 0 eV": 0.9, "−0.3 to 0 eV": 0.98, "0 to 0.3 eV": 0.96, "0 to 1.5 eV": 1.39}, "shares_at_the_fermi_level_percent": {"La 5d": 69, "La 4f": 7, "Ni 3d": 7, "Ge 4p": 4, "the rest": 13}, "states_at_the_fermi_level_per_eV_per_atom_of_its_element": {"La 5d": 0.92, "La 4f": 0.097, "Ni 3d": 0.28, "Ge 4s": 0.024, "Ge 4p": 0.29}}, "structure": {"cell": {"a": 9.148, "b": 10.595, "c": 10.634}, "sites": [["La", "8l", 0, 0.2986, 0.2089], ["La", "8m", 0.1979, 0, 0.1695], ["La", "8n", 0.2962, 0.3245, 0], ["Ni", "4g", 0, 0.1287, 0], ["Ni", "4i", 0, 0, 0.3755], ["Ge", "2b", 0, 0.5, 0.5], ["Ge", "2d", 0.5, 0, 0.5]], "relaxed_in": "r²SCAN", "starting_structure": "a calculated one from the Alexandria database"}, "ground_state": {"method": "r²SCAN", "program": "our DFT code", "energy_above_hull_meV_per_atom": 76, "magnetic_order": "none"}, "notes_on_the_results": {"notes": ["Within 1.5 eV of the Fermi level the density of states, per eV and atom and averaged over about 0.1 eV, is highest (1.69) at +1.00 eV. Within 1.5 eV of the Fermi level it is lowest (0.74) at −0.60 eV."]}, "run_times": {"this_property": ["Our DFT code, r²SCAN single point with density of states (18 atoms, 5×5×5 k-mesh, 10×10×10 k-mesh for the density of states): 2.6 min on 16 vCPUs (Intel Xeon)."]}}